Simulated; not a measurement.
{"subject": "A step of wet etching: the Si–N bond of Si(NHSiH₃)(NH₂)₂–NH₂, attacked in water by F⁻, with 3 further water molecules", "context": "The cluster is a free molecule that stands for one site of silicon nitride, with no lattice to hold it. The etchant is met in ammonium fluoride and buffered HF. Clusters and etchants are crossed systematically, so this needn't be a workable etch, and one step's rate isn't a film's etch rate.", "cluster_smiles": "N[Si:1](N)(N[SiH3])[NH2:2]", "etchant_smiles": "[F-:3]", "numbered_atoms": "1 is the centre, 2 leaves it, and 3 or an atom like it attacks. Protons on N, O, S and halogens are free to move, so the names are of the starting forms.", "total_charge": -1, "method": {"search": "A learned potential (OrbMol-v2), with a correction for the solvent that we fitted to DFT, searched at random for the complexes, intermediates and saddles, with protons passing directly or by way of the other molecules. It kept only paths on which the named etchant breaks the named bond, though a water may bind the centre too, and which leave the cluster's other bonds whole. So an attack by another of the molecules, on another bond or on a capping group may be faster. Most of that search ran on a quicker network that we taught to copy the potential, which then refined the lowest. All structures are closed shells, so no path by way of radicals, or of the solid's own electrons and holes, was searched.", "structures_and_vibrations": "B3LYP-D4 in PySCF, in a C-PCM continuum of water with SMD's radii (but at least 2 Å for metals), then converged the lowest candidates, followed each saddle downhill to both its ends by relaxations in short steps, and gave the vibrations, by differences of its forces. Its basis is def2-SVP on H to F, and def2-TZVP on heavier atoms without the main groups' f functions, with diffuse functions on N, chalcogens and halogens. Every structure, vibration and energy here is from DFT or beyond. ", "energies": "Final energies are single points by PySCF, in the def2-TZVPD basis with density fitting, in SMD's continuum of water at 25 °C, with SMD18's radii for Br and I and at least 2 Å for each metal. Elements past Kr have def2's scalar-relativistic core potentials, and there is no other relativity, no spin–orbit coupling and no counterpoise correction. The second continuum is C-PCM, with 1.2 times the van der Waals radii (1.32 Å for H, and at least 2.4 Å for metals) and no surface tensions. The values in a vacuum are on the same structures. There most ions with two or more negative charges don't bind their last electrons, which only the basis holds in. CCSD(T) is a composite estimate of its basis limit in a vacuum, with ωB97M-V's solvation energy added: Hartree–Fock in quadruple zeta, MP2's correlation extrapolated from triple and quadruple zeta (both by PySCF), and Psi4's DLPNO-CCSD(T) less its local MP2 in triple zeta, with its normal cut-offs, but for a tight one on pairs and looser ones on triples. The bases are jun-cc-pV(n+d)Z for H, B to F and Al to Cl, cc-pwCVnZ for the d block, and aug-cc-pwCVnZ less its highest diffuse shell for the heavier p block, with core potentials from Cu on. The d block's outer cores and the heavier p block's d shells are correlated, and other cores are frozen. On 14 small reactions of ours, the local approximation was 0.014 eV (0.6% of their mean size) from canonical CCSD(T) on average, and at most 0.04 eV (3%), and bound every complex a little too weakly.", "charges_and_bond_orders": "Charges, Wiberg's bond orders (both in intrinsic atomic orbitals) and frontier levels are ωB97M-V's in SMD. Atoms are numbered by their lines in that point's own structure, and angles are in degrees.", "free_energies": "A free energy adds to each method's energy the zero-point and thermal terms of a rigid rotor and harmonic oscillator, with Grimme's free-rotor entropy for soft modes, at 1 mol/L. Each state is the lowest arrangement that was found for it, with no symmetry number or entropy of conformers, so values are for one bond. Changes of conformer and of hydrogen bonds, the moves of protons away from an intermediate's centre or within the reactants' and products' complexes, and a metal's uptake of water are all taken to be fast.", "barriers_and_rates": "The barrier is the largest rise in free energy along the path, from the separate reactants, their complex, or any intermediate that is reached before that rise's top. B3LYP-D4, with estimated thermal terms, judges which minima off the path are so reached. But where such a minimum seemed deep enough to raise the barrier, and its way in lay within about 30 kJ/mol of that top, ωB97M-V at 25 °C settles it for all methods. Every method's barrier is along the path that is lowest by ωB97M-V, which needn't be its own lowest. Rates are Eyring's, with no tunnelling or recrossing. The continuum is that of pure water at 25 °C at every temperature, which is a rough stand-in for a hot or concentrated bath, and its own entropy is counted in the energy. Bringing molecules together costs a gas's entropy here, so a barrier from the separate reactants probably grows too fast with temperature, by roughly 15 kJ/mol in 100 K, and these rates give no reliable activation energy."}, "known_errors": "These calculations missed their check against measurements, in every method. On 31 measured rates of molecules in water, ωB97M-V's barriers are 13 kJ/mol (17%) off on average, which is over a hundredfold in rate. It orders 49 of 53 clearly different pairs of molecules' rates rightly, but its differences are about as far off as the measured ones are large. Against 19 etch rates of Si, Ge and their compounds, each taken as one site's barrier, it's 27 kJ/mol (30%) off, and orders only 16 of 21 clear pairs rightly, so it doesn't predict selectivities. Its 22 activation energies are 30 kJ/mol (51%) too low on average. No molecule tested an oxidation, fluoride's attack on Si, or any bond of Si or Ge but Si–O, and nothing tested HfO₂, ZrO₂, a low-k film or any III–V compound but AlN. For Si–N bonds, ωB97M-V's barriers are 38 kJ/mol (40%) too low on average against six etch rates of silicon nitride, and they wrongly make it faster than silica in dilute HF. In our own tests, three new searches in place of the one, with an earlier and less thorough way of following them up, moved 102 barriers by 4 kJ/mol (6%) on average, 13 of them by over 10, and by at most 26. Converging and vibrating the structures again in a triple-zeta basis on every atom moved 21 smaller cases' barriers by 1.2 kJ/mol (1.4%) on average, and by at most 4. The forces leave out the grid's response. Adding it, on a finer grid, moved 34 structures' free energies by 0.3 kJ/mol on average (0.4% of a typical barrier), and by at most 3.", "separate_reactants": {"about": "The zero of every level is the cluster alone at 1 mol/L, and the etchant together with its waters at 1 mol/L, each in the continuum.", "cluster": {"centre": "Si2", "centre's_charge": 1.74, "centre's_neighbours": [{"atoms": "Si2–N4", "group": "NH₂, which leaves", "length_ang": 1.72, "bond_order": 0.81, "charge": -1.05, "hydrogen_bonds_accepted": 0}, {"atoms": "Si2–N1", "group": "NH₂", "length_ang": 1.723, "bond_order": 0.79, "charge": -1.05, "hydrogen_bonds_accepted": 0, "angle_from_the_leaving_atom": 123}, {"atoms": "Si2–N3", "group": "NH₂", "length_ang": 1.719, "bond_order": 0.81, "charge": -1.06, "hydrogen_bonds_accepted": 0, "angle_from_the_leaving_atom": 104}, {"atoms": "Si2–N5", "group": "NH(Si)", "length_ang": 1.733, "bond_order": 0.74, "charge": -1.2, "hydrogen_bonds_accepted": 0, "angle_from_the_leaving_atom": 104}], "highest_filled_eV": -9.282, "lowest_empty_eV": 0.824}, "etchant_with_its_waters": {"molecules": "F⁻ + 3 H₂O", "highest_filled_eV": -11.043, "imaginary_modes_counted_as_real_per_cm": ["44i"]}}, "mechanism": "associative: the centre takes a new group, and the bond breaks afterwards", "lowest_path_found": [{"point": "the reactants' complex", "molecules": "Si₂H₁₀N₄ + F⁻ + 3 H₂O", "free_energy_at_25_C_kJ_per_mol": {"ωB97M-V": 25.7, "PBE0-D3(BJ)": 20.9, "r²SCAN-D4": 18.8, "LC-ωPBE-D3(BJ)": 27.7, "CCSD(T)": 28.0, "ωB97M-V in C-PCM": 31.5}, "energy_without_thermal_terms_by_ωB97M-V_kJ_per_mol": -42.1, "centre": "Si2", "centre's_charge": 1.75, "centre's_neighbours": [{"atoms": "Si2–N6", "group": "NH₂, which leaves", "length_ang": 1.733, "bond_order": 0.77, "charge": -1.03, "hydrogen_bonds_accepted": 1}, {"atoms": "Si2–N1", "group": "NH₂", "length_ang": 1.72, "bond_order": 0.81, "charge": -1.04, "hydrogen_bonds_accepted": 0, "angle_from_the_leaving_atom": 108}, {"atoms": "Si2–N3", "group": "NH₂", "length_ang": 1.738, "bond_order": 0.76, "charge": -1.02, "hydrogen_bonds_accepted": 1, "angle_from_the_leaving_atom": 103}, {"atoms": "Si2–N4", "group": "NH(Si)", "length_ang": 1.72, "bond_order": 0.78, "charge": -1.2, "hydrogen_bonds_accepted": 0, "angle_from_the_leaving_atom": 115}], "imaginary_modes_counted_as_real_per_cm": ["5i"]}, {"point": "saddle 1", "what": "Between the two ends of its descents, Si2–F7 forms.", "unstable_mode_per_cm": "141i", "that_mode_mostly_changes": ["Si2–F7"], "free_energy_at_25_C_kJ_per_mol": {"ωB97M-V": 69.9, "PBE0-D3(BJ)": 70.5, "r²SCAN-D4": 63.0, "LC-ωPBE-D3(BJ)": 75.7, "CCSD(T)": 77.0, "ωB97M-V in C-PCM": 71.8}, "energy_without_thermal_terms_by_ωB97M-V_kJ_per_mol": -7.2, "centre": "Si2", "centre's_charge": 1.73, "centre's_neighbours": [{"atoms": "Si2–N6", "group": "NH₂, which leaves", "length_ang": 1.771, "bond_order": 0.7, "charge": -1.01, "hydrogen_bonds_accepted": 1}, {"atoms": "Si2–N1", "group": "NH₂", "length_ang": 1.725, "bond_order": 0.81, "charge": -1.04, "hydrogen_bonds_accepted": 0, "angle_from_the_leaving_atom": 99}, {"atoms": "Si2–N3", "group": "NH₂", "length_ang": 1.757, "bond_order": 0.72, "charge": -0.99, "hydrogen_bonds_accepted": 1, "angle_from_the_leaving_atom": 99}, {"atoms": "Si2–N4", "group": "NH(Si)", "length_ang": 1.733, "bond_order": 0.75, "charge": -1.19, "hydrogen_bonds_accepted": 0, "angle_from_the_leaving_atom": 105}, {"atoms": "Si2–F7", "group": "F", "length_ang": 2.39, "bond_order": 0.15, "charge": -0.76, "hydrogen_bonds_accepted": 1, "angle_from_the_leaving_atom": 176}]}, {"point": "intermediate 1", "what": "an adduct", "molecules": "Si₂H₁₀N₄F⁻ + 3 H₂O", "free_energy_at_25_C_kJ_per_mol": {"ωB97M-V": 44.2, "PBE0-D3(BJ)": 42.2, "r²SCAN-D4": 34.4, "LC-ωPBE-D3(BJ)": 48.6, "CCSD(T)": 46.1, "ωB97M-V in C-PCM": 46.2}, "energy_without_thermal_terms_by_ωB97M-V_kJ_per_mol": -34.4, "centre": "Si2", "centre's_charge": 1.74, "centre's_neighbours": [{"atoms": "Si2–N6", "group": "NH₂, which leaves", "length_ang": 1.843, "bond_order": 0.61, "charge": -1.01, "hydrogen_bonds_accepted": 1}, {"atoms": "Si2–N1", "group": "NH₂", "length_ang": 1.775, "bond_order": 0.71, "charge": -1.0, "hydrogen_bonds_accepted": 1, "angle_from_the_leaving_atom": 96}, {"atoms": "Si2–N3", "group": "NH₂", "length_ang": 1.775, "bond_order": 0.7, "charge": -0.99, "hydrogen_bonds_accepted": 1, "angle_from_the_leaving_atom": 92}, {"atoms": "Si2–N4", "group": "NH(Si)", "length_ang": 1.756, "bond_order": 0.72, "charge": -1.17, "hydrogen_bonds_accepted": 0, "angle_from_the_leaving_atom": 93}, {"atoms": "Si2–F7", "group": "F", "length_ang": 1.811, "bond_order": 0.4, "charge": -0.67, "hydrogen_bonds_accepted": 0, "angle_from_the_leaving_atom": 177}]}, {"point": "saddle 2", "what": "Between the two ends of its descents, H20 moves from O8 to N6.", "unstable_mode_per_cm": "1050i", "that_mode_mostly_changes": ["N6–H20", "O8–H20"], "free_energy_at_25_C_kJ_per_mol": {"ωB97M-V": 50.4, "PBE0-D3(BJ)": 43.0, "r²SCAN-D4": 32.6, "LC-ωPBE-D3(BJ)": 50.9, "CCSD(T)": 54.1, "ωB97M-V in C-PCM": 55.3}, "energy_without_thermal_terms_by_ωB97M-V_kJ_per_mol": -21.5, "centre": "Si2", "centre's_charge": 1.75, "centre's_neighbours": [{"atoms": "Si2–N6", "group": "NH₂, which leaves", "length_ang": 1.899, "bond_order": 0.53, "charge": -0.89, "hydrogen_bonds_accepted": 1}, {"atoms": "Si2–N1", "group": "NH₂", "length_ang": 1.767, "bond_order": 0.71, "charge": -1.0, "hydrogen_bonds_accepted": 1, "angle_from_the_leaving_atom": 90}, {"atoms": "Si2–N3", "group": "NH₂", "length_ang": 1.76, "bond_order": 0.73, "charge": -1.01, "hydrogen_bonds_accepted": 1, "angle_from_the_leaving_atom": 91}, {"atoms": "Si2–N4", "group": "NH(Si)", "length_ang": 1.756, "bond_order": 0.72, "charge": -1.18, "hydrogen_bonds_accepted": 0, "angle_from_the_leaving_atom": 94}, {"atoms": "Si2–F7", "group": "F", "length_ang": 1.776, "bond_order": 0.42, "charge": -0.66, "hydrogen_bonds_accepted": 0, "angle_from_the_leaving_atom": 178}], "other_changing_bonds": [{"atoms": "N6–H20", "length_ang": 1.296, "bond_order": 0.45}, {"atoms": "O8–H20", "length_ang": 1.226, "bond_order": 0.43}]}, {"point": "intermediate 2", "what": "an adduct", "molecules": "Si₂H₁₁N₄F + OH⁻ + 2 H₂O", "free_energy_at_25_C_kJ_per_mol": {"ωB97M-V": 36.1, "PBE0-D3(BJ)": 35.1, "r²SCAN-D4": 24.7, "LC-ωPBE-D3(BJ)": 40.7, "CCSD(T)": 38.8, "ωB97M-V in C-PCM": 39.2}, "energy_without_thermal_terms_by_ωB97M-V_kJ_per_mol": -42.8, "centre": "Si2", "centre's_charge": 1.75, "centre's_neighbours": [{"atoms": "Si2–N6", "group": "NH₃, which leaves", "length_ang": 1.99, "bond_order": 0.43, "charge": -0.79, "hydrogen_bonds_accepted": 0}, {"atoms": "Si2–N1", "group": "NH₂", "length_ang": 1.736, "bond_order": 0.79, "charge": -1.05, "hydrogen_bonds_accepted": 0, "angle_from_the_leaving_atom": 89}, {"atoms": "Si2–N3", "group": "NH₂", "length_ang": 1.76, "bond_order": 0.72, "charge": -1.02, "hydrogen_bonds_accepted": 1, "angle_from_the_leaving_atom": 89}, {"atoms": "Si2–N4", "group": "NH(Si)", "length_ang": 1.746, "bond_order": 0.73, "charge": -1.19, "hydrogen_bonds_accepted": 0, "angle_from_the_leaving_atom": 89}, {"atoms": "Si2–F7", "group": "F", "length_ang": 1.74, "bond_order": 0.45, "charge": -0.65, "hydrogen_bonds_accepted": 0, "angle_from_the_leaving_atom": 179}]}, {"point": "saddle 3", "what": "Between the two ends of its descents, Si2–N6 breaks.", "unstable_mode_per_cm": "88i", "that_mode_mostly_changes": ["Si2–N6"], "free_energy_at_25_C_kJ_per_mol": {"ωB97M-V": 55.5, "PBE0-D3(BJ)": 57.9, "r²SCAN-D4": 48.2, "LC-ωPBE-D3(BJ)": 65.4, "CCSD(T)": 60.7, "ωB97M-V in C-PCM": 60.9}, "energy_without_thermal_terms_by_ωB97M-V_kJ_per_mol": -9.1, "centre": "Si2", "centre's_charge": 1.81, "centre's_neighbours": [{"atoms": "Si2–N6", "group": "NH₃, which leaves", "length_ang": 2.708, "bond_order": 0.12, "charge": -0.84, "hydrogen_bonds_accepted": 0}, {"atoms": "Si2–N1", "group": "NH₂", "length_ang": 1.71, "bond_order": 0.82, "charge": -1.04, "hydrogen_bonds_accepted": 0, "angle_from_the_leaving_atom": 79}, {"atoms": "Si2–N3", "group": "NH₂", "length_ang": 1.728, "bond_order": 0.78, "charge": -1.01, "hydrogen_bonds_accepted": 1, "angle_from_the_leaving_atom": 79}, {"atoms": "Si2–N4", "group": "NH(Si)", "length_ang": 1.709, "bond_order": 0.78, "charge": -1.21, "hydrogen_bonds_accepted": 0, "angle_from_the_leaving_atom": 82}, {"atoms": "Si2–F7", "group": "F", "length_ang": 1.671, "bond_order": 0.54, "charge": -0.61, "hydrogen_bonds_accepted": 1, "angle_from_the_leaving_atom": 173}]}, {"point": "the products' complex", "molecules": "Si₂H₉N₃OF⁻ + NH₃ + 2 H₂O", "free_energy_at_25_C_kJ_per_mol": {"ωB97M-V": -6.4, "PBE0-D3(BJ)": -1.2, "r²SCAN-D4": -17.7, "LC-ωPBE-D3(BJ)": 1.8, "CCSD(T)": -3.1, "ωB97M-V in C-PCM": 1.7}, "energy_without_thermal_terms_by_ωB97M-V_kJ_per_mol": -80.8, "centre": "Si2", "centre's_charge": 1.76, "centre's_neighbours": [{"atoms": "Si2–N6", "group": "NH₃, which leaves", "length_ang": 4.557, "bond_order": 0, "charge": -0.84, "hydrogen_bonds_accepted": 1}, {"atoms": "Si2–N1", "group": "NH₃", "length_ang": 2.108, "bond_order": 0.33, "charge": -0.77, "hydrogen_bonds_accepted": 0}, {"atoms": "Si2–N3", "group": "NH₂", "length_ang": 1.744, "bond_order": 0.77, "charge": -1.05, "hydrogen_bonds_accepted": 0}, {"atoms": "Si2–N4", "group": "NH(Si)", "length_ang": 1.76, "bond_order": 0.69, "charge": -1.2, "hydrogen_bonds_accepted": 0}, {"atoms": "Si2–F7", "group": "F", "length_ang": 1.748, "bond_order": 0.45, "charge": -0.65, "hydrogen_bonds_accepted": 0}, {"atoms": "Si2–O9", "group": "O", "length_ang": 1.617, "bond_order": 0.89, "charge": -1.11, "hydrogen_bonds_accepted": 2}]}], "barrier": {"at_25_C_kJ_per_mol": {"ωB97M-V": 69.9, "PBE0-D3(BJ)": 70.5, "r²SCAN-D4": 63.0, "LC-ωPBE-D3(BJ)": 75.7, "CCSD(T)": 77.0, "ωB97M-V in C-PCM": 71.8}, "range_over_the_methods_kJ_per_mol": 14.0, "that_range_as_percent_of_ωB97M-V's_barrier": 20, "by_ωB97M-V_it_runs": "from the separate reactants to saddle 1", "its_parts_by_ωB97M-V_kJ_per_mol": {"energy_in_a_vacuum": -49.9, "the_continuum": 42.6, "zero_point_energy": 15.5, "thermal_enthalpy": -6.1, "minus_T_times_entropy": 67.7}, "the_same_rise_by_the_structures'_B3LYP-D4_kJ_per_mol": 77.6}, "rates": [{"celsius": 25, "barrier_by_ωB97M-V_kJ_per_mol": 69.9, "log10_of_the_rate_per_second_with_1_mol_per_L_of_etchant": {"ωB97M-V": 0.5, "PBE0-D3(BJ)": 0.4, "r²SCAN-D4": 1.8, "LC-ωPBE-D3(BJ)": -0.5, "CCSD(T)": -0.7, "ωB97M-V in C-PCM": 0.2}, "log10_of_the_dilute_rate_constant_from_the_separate_reactants_by_ωB97M-V_L_per_mol_s": 0.5}, {"celsius": 80, "barrier_by_ωB97M-V_kJ_per_mol": 82.0, "log10_of_the_rate_per_second_with_1_mol_per_L_of_etchant": {"ωB97M-V": 0.7, "PBE0-D3(BJ)": 0.6, "r²SCAN-D4": 1.8, "LC-ωPBE-D3(BJ)": -0.1, "CCSD(T)": -0.3, "ωB97M-V in C-PCM": 0.5}}], "net_reaction": {"about": "That bond's reaction with the neutral reagent, between separate molecules in the continuum with no explicit water, each at 1 mol/L but for water, which is pure. Against eight measured equilibria, ωB97M-V's net reactions are 28 kJ/mol (109%) too favourable for the four in which HF replaces a borate's OH, and 6 (47%) off on average for the rest. Against the NBS tables (Wagman et al., J. Phys. Chem. Ref. Data 11, Suppl. 2, 1982), ωB97M-V in SMD hydrates a lone HF 14 kJ/mol (43%) too weakly, and a water 4 kJ/mol (16%) too strongly, which by itself makes the side with HF too high.", "smiles": "F + N[Si](N)(N)N[SiH3] >> N + N[Si](N)(F)N[SiH3]", "free_energy_at_25_C_kJ_per_mol": {"ωB97M-V": -93.9, "PBE0-D3(BJ)": -90.0, "r²SCAN-D4": -98.1, "LC-ωPBE-D3(BJ)": -90.7, "CCSD(T)": -92.8, "ωB97M-V in C-PCM": -95.0}, "energy_without_thermal_terms_by_ωB97M-V_kJ_per_mol": -90.2}, "other_saddles_or_held_points": {"about": "These are the structures' own B3LYP-D4 energies, with no thermal terms, above the reactants' complex. None is on the paths above.", "list": [{"between": ["intermediate 2", "an adduct"], "is_a_saddle": true, "energy_kJ_per_mol": 64.1, "changing_bonds_ang": ["N–H 1.34", "O–H 1.19"]}, {"between": ["the products' complex", "an adduct"], "is_a_saddle": true, "energy_kJ_per_mol": 70.3, "changing_bonds_ang": ["Si–N 2.67"]}, {"between": ["the reactants' complex", "intermediate 2"], "is_a_saddle": true, "energy_kJ_per_mol": 78.9, "changing_bonds_ang": ["Si–F 2.41"]}]}, "starts_in_the_search": 9474, "series": ["Si–NH₂, with NH₂ or NHSiH₃ on the centre, in which what changes is the number of NHSiH₃ groups on the centre", "Si(NHSiH₃)(NH₂)₂–NH₂ with each etchant"], "structures_ang": {"the separate cluster": ["N -0.501 1.489 0.628", "Si 0.413 0.029 0.599", "N 2.025 0.571 0.354", "N 0.536 -1.035 1.945", "N -0.399 -0.903 -0.616", "Si -1.293 -0.331 -1.976", "H -0.137 2.301 1.121", "H -1.515 1.454 0.710", "H 2.795 -0.093 0.399", "H 2.219 1.297 -0.332", "H -0.263 -1.604 2.216", "H 1.068 -0.753 2.766", "H -0.229 -1.908 -0.598", "H -1.598 -1.494 -2.849", "H -0.539 0.672 -2.774", "H -2.581 0.309 -1.592"], "the reactants' complex": ["N -1.089 2.801 -0.158", "Si -0.064 1.502 0.312", "N 1.664 1.634 0.180", "N -0.524 0.205 -0.719", "Si -2.019 -0.010 -1.549", "N -0.318 1.222 2.003", "F 0.712 -2.354 -0.003", "O 2.819 -0.948 0.740", "O -0.604 -1.682 2.204", "O 0.387 -3.509 -2.290", "H -1.152 3.075 -1.137", "H -1.155 3.623 0.440", "H 2.120 2.317 0.786", "H 2.031 1.746 -0.765", "H 0.001 -0.671 -0.581", "H -3.214 0.013 -0.659", "H -2.236 1.042 -2.577", "H -1.984 -1.331 -2.228", "H -1.183 1.560 2.425", "H 0.458 1.384 2.643", "H 2.467 -0.037 0.595", "H 2.064 -1.527 0.460", "H -0.132 -1.982 1.386", "H -0.530 -0.699 2.167", "H 0.526 -3.082 -1.397", "H 0.955 -4.293 -2.281"], "saddle 1": ["N -0.301 -1.647 -0.444", "Si 0.503 -0.212 0.074", "N -0.224 1.342 -0.307", "N 2.235 -0.265 0.002", "Si 3.351 -0.435 1.294", "N 0.106 -0.276 1.799", "F 0.875 -0.073 -2.282", "O -2.737 -0.172 1.836", "O -1.462 0.064 -3.364", "O -2.841 0.840 -0.883", "H -1.183 -1.872 0.011", "H -0.364 -1.810 -1.445", "H 0.158 1.775 -1.146", "H -0.192 2.019 0.457", "H 2.612 -0.212 -0.943", "H 3.283 0.680 2.280", "H 4.723 -0.458 0.722", "H 3.158 -1.687 2.077", "H 0.414 0.507 2.377", "H 0.346 -1.139 2.288", "H -1.742 -0.211 1.862", "H -2.931 0.160 0.937", "H -2.046 0.295 -2.616", "H -0.548 0.013 -2.950", "H -3.310 1.683 -0.974", "H -1.883 1.090 -0.664"], "intermediate 1": ["N -1.251 -1.987 0.099", "Si -0.309 -0.491 -0.064", "N -0.653 0.831 1.069", "N 0.696 -0.197 -1.474", "Si 0.191 0.485 -2.964", "N 1.121 -1.063 0.947", "F -1.679 0.152 -1.059", "O 0.912 2.967 0.333", "O -2.732 -1.731 2.434", "O 2.905 1.019 1.140", "H -0.715 -2.840 0.253", "H -1.955 -2.161 -0.617", "H 1.614 -1.856 0.530", "H -1.616 1.162 1.086", "H 1.695 -0.356 -1.370", "H 1.397 0.557 -3.842", "H -0.336 1.876 -2.875", "H -0.819 -0.317 -3.707", "H 0.858 -1.367 1.887", "H 2.265 0.235 1.085", "H 0.296 2.199 0.561", "H 0.881 3.030 -0.633", "H -2.191 -1.810 1.590", "H -2.603 -0.814 2.716", "H 2.359 1.775 0.844", "H -0.332 0.701 2.028"], "saddle 2": ["N -0.947 0.079 1.214", "Si -0.098 -0.379 -0.267", "N 0.997 -1.757 -0.295", "N -0.500 0.502 -1.732", "Si -1.731 0.094 -2.859", "N 1.325 0.790 0.196", "F -1.442 -1.476 -0.646", "O 2.407 0.365 2.434", "O -2.254 2.425 0.481", "O 1.599 -2.222 2.458", "H -1.672 -0.564 1.529", "H -0.372 0.342 2.012", "H 0.673 -2.581 -0.798", "H 1.973 -1.585 -0.530", "H 0.074 1.306 -1.975", "H -1.571 -1.242 -3.496", "H -1.671 1.100 -3.959", "H -3.112 0.149 -2.307", "H 2.076 0.778 -0.500", "H 1.874 0.576 1.350", "H -1.800 1.577 0.768", "H 1.974 0.957 3.066", "H 1.005 1.762 0.223", "H -2.033 2.488 -0.460", "H 1.911 -1.285 2.585", "H 1.316 -2.200 1.508"], "intermediate 2": ["N 0.363 1.842 2.133", "Si -0.434 0.817 0.981", "N -1.531 -0.471 1.468", "N -0.102 0.999 -0.723", "Si -1.010 1.940 -1.833", "N 1.075 -0.474 1.118", "F -1.760 1.935 0.836", "O 2.267 -0.653 -2.192", "O -1.713 -2.243 -0.775", "O 0.927 -2.434 -0.897", "H -0.155 2.599 2.570", "H 1.113 1.515 2.736", "H -2.446 -0.163 1.791", "H -1.184 -1.183 2.110", "H 1.784 -1.400 -1.681", "H -1.003 3.402 -1.549", "H -2.439 1.538 -1.958", "H -0.392 1.759 -3.177", "H 1.972 -0.014 0.938", "H 1.153 -0.889 2.051", "H 2.968 -0.355 -1.595", "H 0.665 0.473 -1.144", "H 1.008 -1.267 0.429", "H -0.722 -2.388 -0.863", "H -1.762 -1.598 -0.026", "H 1.356 -3.289 -0.749"], "saddle 3": ["N 0.133 1.755 1.944", "Si -0.406 0.441 0.992", "N -2.036 0.190 0.477", "N 0.763 -0.065 -0.147", "Si 2.370 0.509 -0.350", "N -0.711 2.483 -0.760", "F -0.372 -0.753 2.161", "O 0.808 -3.269 1.139", "O -2.005 -1.633 -1.792", "O 0.351 -2.713 -1.366", "H -0.028 2.715 1.661", "H 0.133 1.655 2.957", "H -2.513 0.968 0.028", "H -2.654 -0.234 1.169", "H 0.678 -3.070 0.150", "H 3.243 0.322 0.843", "H 2.411 1.960 -0.673", "H 2.984 -0.241 -1.477", "H 0.198 2.931 -0.891", "H -0.939 2.033 -1.649", "H 0.487 -2.467 1.583", "H 0.569 -0.965 -0.630", "H -1.393 3.234 -0.625", "H 1.069 -2.718 -2.016", "H -2.050 -1.016 -1.025", "H -1.092 -2.054 -1.701"], "the products' complex": ["N 0.507 1.976 1.437", "Si -0.865 0.410 1.110", "N -1.902 1.236 2.243", "N -0.846 0.869 -0.589", "Si -1.796 0.158 -1.828", "N 1.934 -1.134 -2.139", "F -2.128 -0.748 0.766", "O 0.162 -3.031 0.662", "O 0.249 -0.639 1.636", "O 2.616 -0.339 0.494", "H 1.096 -3.254 0.541", "H 0.202 2.909 1.146", "H -2.896 1.024 2.228", "H -1.747 2.202 2.517", "H -0.180 1.568 -0.906", "H -1.573 -1.301 -2.027", "H -1.422 0.823 -3.110", "H -3.264 0.346 -1.660", "H 2.647 -1.626 -2.682", "H 1.726 -0.446 0.955", "H 1.380 1.770 0.944", "H 0.746 2.033 2.430", "H 1.141 -1.774 -2.050", "H 1.616 -0.352 -2.716", "H 2.425 -0.604 -0.443", "H 0.172 -2.078 1.042"]}, "run_times": ["search by a learned potential (OrbMol-v2) plus a model of solvation (26 atoms): 902 s on 32 vCPUs (AMD EPYC).", "convergence of saddles, with the descents to their ends, by B3LYP-D4 in C-PCM water, in PySCF, 6 runs (26 atoms): 300 to 715 s each on 8 vCPUs (AMD EPYC).", "relaxation of the lowest candidates by B3LYP-D4 in C-PCM water, in PySCF, 4 runs (26 atoms): 265 to 439 s each on 8 vCPUs (AMD EPYC, Intel Xeon).", "vibrations by B3LYP-D4 in C-PCM water, in PySCF, 9 runs (14 to 26 atoms): 147 to 772 s each on 16 vCPUs (AMD EPYC, Intel Xeon).", "search by a learned potential (OrbMol-v2) plus a model of solvation, 3 runs (10 to 16 atoms): 170 to 227 s each on 16 vCPUs (AMD EPYC, Intel Xeon).", "relaxation of the lowest candidates by B3LYP-D4 in C-PCM water, in PySCF, 5 runs (2 to 16 atoms): 12 to 183 s each on 4 vCPUs (AMD EPYC, Intel Xeon).", "vibrations by B3LYP-D4 in C-PCM water, in PySCF, 3 runs (2 to 10 atoms): 7 to 75 s each on 4 vCPUs (AMD EPYC, Intel Xeon).", "search by a learned potential (OrbMol-v2) plus a model of solvation, 2 runs (2 to 4 atoms): 11 to 14 s each on 4 vCPUs (AMD EPYC).", "def2-TZVPD single points in PySCF, in four functionals in SMD water, and in ωB97M-V also in C-PCM and a vacuum, 12 runs (2 to 26 atoms): 11 to 964 s each on 4 vCPUs (AMD EPYC, Intel Xeon)."]}